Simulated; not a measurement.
{"formula": "Rb4FeSbCl12", "space_group": "P4/mmm", "property": "Bader charges", "method": {"name": "r²SCAN+U+rVV10 (U = 2.5 eV on Fe), with Bader's analysis of the density", "program": "our DFT code", "known_error": "In our tests on over 100 crystals, our DFT code's and VASP's mean charges of an element differed by 0.01 e in the median, and by about 0.3 e at most, in perchlorates, where our DFT code's match a calculation with all the electrons."}, "notes": ["Sites are numbered by element in the order of the structure's list, and are given only where an element's atoms differ by 0.05 e or more.", "A Bader charge is not an oxidation state: in a salt it's usually smaller, and in an alloy it also counts how the atoms share the space.", "Our own script averages the atoms' charges, and gives any maximum of the density on a bond between two like atoms of a non-metal or metalloid to those atoms.", "The values leave out spin–orbit coupling.", "The remaining notes are on the crystal's structure and ground state.", "In our tests on five chlorides and bromides, the gap in r²SCAN with a U was up to 1.5 eV too narrow.", "r²SCAN+U+rVV10 can choose the wrong magnetic order, or give one to a crystal that really has none."], "structure": {"cell": {"a": 7.035, "c": 9.914}, "sites": [["Rb", "4i", 0, 0.5, 0.2233], ["Fe", "1a", 0, 0, 0], ["Sb", "1d", 0.5, 0.5, 0.5], ["Cl", "2g", 0, 0, 0.2434], ["Cl", "2h", 0.5, 0.5, 0.2589], ["Cl", "4j", 0.2409, 0.2409, 0], ["Cl", "4k", 0.2596, 0.2596, 0.5]], "relaxed_in": "r²SCAN+U+rVV10 (U = 2.5 eV on Fe)", "starting_structure": "a calculated one from the Materials Project"}, "values": {"mean_charges_e": {"Rb": 0.88, "Fe": 1.69, "Sb": 2.34, "Cl": -0.63}, "charges_of_unlike_sites_e": {"Cl1": -0.71, "Cl2": -0.54, "Cl3": -0.71, "Cl4": -0.55}, "mean_basin_volumes_Å3": {"Rb": 26.9, "Fe": 9.1, "Sb": 12.2, "Cl": 30.1}}, "ground_state": {"method": "r²SCAN+U+rVV10", "program": "our DFT code", "energy_above_hull_meV_per_atom": 0, "magnetic_order": "antiferromagnetic"}, "run_times": {"this_property": ["Our DFT code, r²SCAN+U+rVV10 single point with Bader charges (36 atoms, 4×4×4 k-mesh, spin-polarised): 1.9 min on 16 vCPUs (Intel Xeon)."]}}